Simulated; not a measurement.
{"formula": "RbKNaBi", "space_group": "P6_3mc", "property": "refractive index and optical absorption", "method": {"name": "r²SCAN+rVV10 by independent particles, moved to HSE06's gap, without excitons, local fields, phonons or spin–orbit coupling", "program": "dft", "known_error": "In our test on PbTe, whose gap spin–orbit coupling nearly closes, this method falsely made it a solar cell of 28% efficiency."}, "notes": ["If p, d or f levels of Bi form a band edge, spin–orbit coupling mixes them, which can brighten a weak or forbidden transition, though not one that parity forbids, and can shrink the spread between polarisations.", "The remaining notes are on the crystal's structure and ground state.", "Without spin–orbit coupling, the gap in r²SCAN+rVV10 of a compound of Pb, Bi or Po can be far wider than the real one, as it is in PbTe and Bi₂Te₃.", "With spin–orbit coupling a gap in r²SCAN+rVV10 is usually too narrow, so it needn't be nearer the real one than the gap without."], "caution": "Some of these results are doubtful; see the notes after them.", "structure": {"cell": {"a": 5.735, "c": 11.432}, "sites": [["Rb", "2b", "1/3", "2/3", 0], ["K", "2b", "1/3", "2/3", 0.3282], ["Na", "2a", 0, 0, 0.1701], ["Bi", "2b", "1/3", "2/3", 0.6665]], "relaxed_in": "r²SCAN+rVV10", "starting_structure": "a calculated one from the Open Quantum Materials Database"}, "values": {"refractive_index_at_long_wavelengths": 2.84, "electronic_permittivity": 8.05, "refractive_index_at_589_nm": 3.44, "refractive_index_at_589_nm_by_polarisation": {"across c": 3.51, "along c": 3.34}, "birefringence_at_long_wavelengths": 0.182, "birefringence_at_589_nm": 0.166, "abbe_number": null, "onset_of_direct_absorption_at_1_per_μm_eV": 0.61, "onset_above_band_gap_eV": 0.22, "onset_of_direct_absorption_at_10_per_μm_eV": 1.81, "direct_absorption_at_589_nm_per_μm": 38, "efficiency_of_an_ideal_solar_cell_0.5_μm_thick_by_direct_absorption_percent": 8.4}, "ground_state": {"method": "r²SCAN+rVV10", "program": "dft", "energy_above_hull_meV_per_atom": 6, "magnetic_order": "none"}, "notes_on_the_results": {"notes": ["Spin–orbit coupling takes much of HSE06's gap, so this spectrum, which lacks it, may be far from the real one.", "Every transition is moved up by 0.07 eV, which makes the least direct gap 0.39 eV, as in HSE06. That is also its band gap.", "The transition across r²SCAN+rVV10's least direct gap, at Γ, is forbidden or nearly so: its Kane energy 2|p|²/m is under 0.01 eV. The first transition at that point whose mean Kane energy is 1 eV or more lies 0.16 eV higher.", "Some polarisation reaches 1 per μm at 0.58 eV, and at 0.85 eV all of them do, a spread of 0.27 eV. By axis, it is first reached at 0.58 eV across c and 0.85 eV along c.", "Up to 7 eV, the mean ε₂, smoothed by 0.1 eV, has peaks of 11 at 2.2 eV, 10 at 3.3 eV and 7.0 at 4.0 eV.", "Light of 589 nm lies above the direct gap, so the index there is the real part of a complex one, which we haven't tested and which can change fast with the wavelength. The mean index doesn't rise from 656 nm to 486, where it is 3.46 and 1.68, so it has no Abbe number.", "Sunlight (AM1.5G) offers 67.0 mA/cm² above the band gap of 0.39 eV, of which a film 500 nm thick on a mirror, with no reflection at its front, absorbs 61.7. With only the radiative loss of a perfect absorber with that gap, a film's efficiency would be 8.4%.", "Spin–orbit coupling, which is left out, leaves little or no band gap, and may move the onsets too. A solar cell's efficiency could be far from this one.", "The onsets share the error of HSE06's gap. In our tests on 27 semiconductors to which it gave under 1 eV, HSE06 missed the measured gap by 0.2 eV on average."]}, "run_times": {"this_property": ["HSE06 single point with band energies (8 atoms, 75 k-points, bands at 6 k-points): 62 s on 16 vCPUs (Intel Xeon).", "r²SCAN+rVV10 single point with independent-particle optics (8 atoms, 108 k-points, 97 bands, k·p interpolation between the k-points): 58 s on 4 vCPUs (Intel Xeon).", "r²SCAN+rVV10 single point with independent-particle optics (8 atoms, 108 k-points, 1 k-point for the optics, 12 empty bands): 31 s on 4 vCPUs (Intel Xeon).", "Together these used 22 vCPU-minutes."]}}